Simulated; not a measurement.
{"formula": "La3Co2Zn2", "space_group": "C2/m", "property": "relaxed structure and formation energy", "method": {"name": "r²SCAN", "program": "dft", "known_error": "On magnetic metals in our tests, it missed measured formation enthalpies by 0.08 eV per atom and volumes by 2% on average. Its competing phases and elements may have used any of our builds. Put on one zero, their energies agreed within 0.13 meV per atom in nine of ten, but about one magnetic run in fifty ended in another state."}, "notes": ["A learned potential took the relaxation's first steps, and DFT finished it. No distortion of lower symmetry was looked for, except any that an order of spins or orbitals brings, so the crystal may be unstable against one.", "The hull is built from a list of measured and predicted phases of these elements, in the same method. Most of those were relaxed by a learned potential and then loosely by DFT, which in a few left the potential's cell as it was.", "In our tests the cohesive energies of 22 transition metals missed by 0.4 eV per atom on average, and a compound carries its elements' errors in proportion.", "The states at the Fermi level are averaged over about 0.1 eV.", "A label such as La1 counts that element's sites, in the structure's order.", "The formation energy is relative to double hcp La, ferromagnetic fcc Co (lower in r²SCAN than its usual form) and hcp Zn.", "Our list of phases has no other structure of this formula, so none was compared.", "r²SCAN puts the magnetic metals Cr, Fe and Co too low in energy beside many of their compounds, so one that has been made can seem unstable, most of all where that element is among its competing phases. In our tests, the formation energies of CoSb, Co₂P, Zr₂Co, HfCo₂, FeGe, FeSi and Cr₃Si lay about 0.1 to 0.2 eV per atom above measured ones, but those of Pt's alloys with Cr or Fe (CrPt₃, FePt, FePt₃ and Fe₃Pt) lay about as far below.", "r²SCAN can give a metal moments that are too large, or that the real one lacks, and can choose the wrong order."], "structure": {"cell": {"a": 11.281, "b": 3.952, "c": 8.273, "beta": 114.05}, "sites": [["La", "2a", 0, 0, 0], ["La", "4i", 0.1866, 0, 0.6622], ["Co", "4i", 0.2988, 0, 0.0515], ["Zn", "4i", 0.4778, 0, 0.6759]], "relaxed_in": "r²SCAN", "before_relaxation": {"source": "a calculated one from the Alexandria database", "space_group": "C2/m", "cell": {"a": 11.352, "b": 3.858, "c": 8.02, "beta": 111.05}, "sites": [["La", "2a", 0, 0, 0], ["La", "4i", 0.1958, 0, 0.6754], ["Co", "4i", 0.3056, 0, 0.0719], ["Zn", "4i", 0.4794, 0, 0.6661]]}}, "values": {"formation_energy_eV_per_atom": -0.167, "energy_above_hull_meV_per_atom": 45, "cohesive_energy_eV_per_atom": 3.62, "band_gap_eV": 0.0, "states_at_fermi_level_per_eV_per_atom": 0.64, "unenhanced_sommerfeld_coefficient_mJ_per_K2_per_mol_of_atoms": 1.51, "density_g_per_cm3": 6.56, "volume_Å3_per_atom": 24.06, "magnetic_order": "antiferromagnetic", "kind_of_order_is_decided_in_this_method": true, "net_moment_μB_per_formula_unit": 0.0, "dimensions_of_bonding": 3, "is_polar": false, "nearest_neighbours_Å": {"Co–Co": 2.25, "Co–Zn": 2.61, "La–Co": 2.94}, "neighbours": {"La1": "6 Co (4 at 3.17 and 2 at 3.22 Å), 4 Zn at 3.26 Å and 8 La (2 at 3.95, 4 at 4.02 and 2 at 4.13 Å)", "La2": "3 Co (1 at 2.94 and 2 at 3.04 Å), 5 Zn (2 at 3.11, 1 at 3.24 and 2 at 3.31 Å) and 8 La at 3.95 to 4.13 Å", "Co": "2 Co at 2.25 Å (123° apart), 1 Zn at 2.61 Å and 6 La at 2.94 to 3.22 Å", "Zn": "1 Co at 2.61 Å, 7 La at 3.11 to 3.31 Å and 1 Zn at 3.15 Å"}, "lowest_mixture_of_other_formulas": [{"formula": "LaCo", "space_group": "P6_3/mmc", "share_of_atoms": 0.571, "formation_energy_eV_per_atom": -0.07, "structure_is_from": "our own calculations"}, {"formula": "LaZn2", "space_group": "Imma", "share_of_atoms": 0.429, "formation_energy_eV_per_atom": -0.4, "structure_is_from": "the Materials Project"}], "energy_above_that_mixture_meV_per_atom": 45}, "run_times": {"relaxation_and_ground_state": ["The learned potential PET-OMat, first guess at the structure, which DFT may not use (7 atoms): 8 s on 4 vCPUs (Intel Xeon).", "r²SCAN single point, 6 runs (7 atoms): from 14 s (240 k-points, light settings) to 65 s (240 k-points, spin-polarised, light settings) on 4 vCPUs (AMD EPYC), summing to 2.8 min.", "r²SCAN single point, 12 runs (spin-polarised): from 11 s (14 atoms, 120 k-points, light settings) to 47 s (14 atoms, 280 k-points) on 16 vCPUs (AMD EPYC), summing to 4.1 min.", "r²SCAN relaxation, 2 runs (spin-polarised): 42 s (7 atoms, 240 k-points, 9 steps) and 51 s (14 atoms, 120 k-points, 6 steps) on 16 vCPUs (AMD EPYC).", "r²SCAN single point with band energies (14 atoms, 280 k-points, bands at 216 k-points, spin-polarised): 74 s on 16 vCPUs (AMD EPYC).", "Together these used 2.0 vCPU-hours."]}}